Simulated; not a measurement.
{"formula": "Mg3AsN", "space_group": "R-3c", "property": "refractive index and optical absorption", "method": {"name": "r²SCAN by independent particles, moved to HSE06's gap, without excitons, local fields, phonons or spin–orbit coupling", "program": "dft", "known_error": "In our tests on 54 crystals with direct gaps over 1.2 eV, it missed the refractive index measured below the gap by 3% on average, while Abbe numbers were about a quarter too high, and absorption near the edge was often only half the measured."}, "notes": ["The onsets share the error of HSE06's gap. In our tests on 150 semiconductors to which it gave 1 to 4 eV, HSE06 missed the measured gap by 0.3 eV on average, and was up to about 1 eV too narrow in ionic ones.", "The remaining notes are on the crystal's structure and ground state.", "The gap in r²SCAN is typically 20 to 30% too narrow, by our tests."], "structure": {"cell": {"a": 5.955, "c": 14.539}, "sites": [["Mg", "18e", 0.4728, 0, 0.25], ["As", "6a", 0, 0, 0.25], ["N", "6b", 0, 0, 0]], "relaxed_in": "r²SCAN", "starting_structure": "a calculated one from the Alexandria database"}, "values": {"refractive_index_at_long_wavelengths": 2.88, "electronic_permittivity": 8.28, "refractive_index_at_589_nm": 3.24, "refractive_index_at_589_nm_by_polarisation": {"across c": 3.24, "along c": 3.25}, "birefringence_at_long_wavelengths": 0.006, "birefringence_at_589_nm": 0.009, "abbe_number": null, "onset_of_direct_absorption_at_1_per_μm_eV": 2.33, "onset_above_band_gap_eV": 0.06, "onset_of_direct_absorption_at_10_per_μm_eV": 2.76, "direct_absorption_at_589_nm_per_μm": 0, "efficiency_of_an_ideal_solar_cell_0.5_μm_thick_by_direct_absorption_percent": 15.6}, "ground_state": {"method": "r²SCAN", "program": "dft", "energy_above_hull_meV_per_atom": 0, "magnetic_order": "none"}, "notes_on_the_results": {"notes": ["Every transition is moved up by 0.22 eV, which makes the least direct gap 2.28 eV, as in HSE06. That is also its band gap.", "The transition across r²SCAN's least direct gap, at Γ, is allowed: its Kane energy 2|p|²/m is 2.19 eV, as a mean over polarisations (3.3 across c and 0.00 along c). That is summed over the 2 transitions within about 0.03 eV of the lowest. Another strong transition lies only 0.06 eV higher, and isn't counted.", "The polarisations' onsets lie close together: their spread, from where one reaches 1 per μm to where all do, is 0.02 eV.", "Up to 9 eV, the mean ε₂, smoothed by 0.1 eV, has peaks of 17 at 4.4 eV and 12 at 6.1 eV.", "The mean index rises by 0.3945 from 656 to 486 nm, for an Abbe number of 5.7, which doesn't count, since the crystal absorbs at or near those wavelengths.", "Sunlight (AM1.5G) offers 9.3 mA/cm² above the band gap of 2.28 eV, of which a film 500 nm thick on a mirror, with no reflection at its front, absorbs 8.6. With only the radiative loss of a perfect absorber with that gap, a film's efficiency would be 15.6%."]}, "run_times": {"this_property": ["HSE06 single point with band energies (10 atoms, 4×4×4 k-mesh, bands at 2 k-points): 19 s on 16 vCPUs (AMD EPYC).", "r²SCAN single point with independent-particle optics (10 atoms, 5×5×5 k-mesh, 82 bands, k·p interpolation between the k-points): 25 s on 4 vCPUs (AMD EPYC).", "r²SCAN single point with independent-particle optics (10 atoms, 5×5×5 k-mesh, 1 k-point for the optics, 16 empty bands): 7 s on 4 vCPUs (AMD EPYC).", "Together these used 7.2 vCPU-minutes."]}}